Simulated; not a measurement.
{"formula": "KMo2O2Cl7", "space_group": "C2/c", "property": "band gap and magnetic moments under pressure", "method": {"name": "r²SCAN+U+rVV10 (U = 2.7 eV on Mo), from cells of slightly less and more volume with the shape and atoms relaxed, at 0 K", "program": "dft", "known_error": "In our tests of r²SCAN on nine mostly stiff crystals without moments, the gap's dE/d ln V was on average 1.0 eV from the measured one and its dE/dP 7 meV per GPa, though a soft crystal's error per GPa can be many times that, and those tests say nothing of a magnet's slopes."}, "notes": ["The remaining notes are on the crystal's structure and ground state.", "r²SCAN+U+rVV10 can choose the wrong magnetic order, or give one to a crystal that really has none.", "A U can give moments to a compound with one d electron that really has none, as it does the metal SrVO₃, and VO₂, whose ions really pair."], "caution": "The crystal's structure or ground state is in some doubt; see the notes after the results.", "values": {"gap_slope_with_pressure_meV_per_GPa": -87.9, "gap_slope_with_log_volume_eV": 1.22, "least_direct_gap_slope_with_log_volume_eV": 1.24, "log_moment_slope_with_log_volume": 0.04, "hydrostatic_bulk_modulus_GPa": 13.8}, "structure": {"cell": {"a": 10.948, "b": 11.439, "c": 10.179, "beta": 110.25}, "sites": [["K", "4e", 0, 0.0842, 0.25], ["Mo", "8f", 0.1167, 0.2592, 0.6621], ["O", "8f", 0.2422, 0.171, 0.2919], ["Cl", "4e", 0, 0.5908, 0.25], ["Cl", "8f", 0.0108, 0.322, 0.4334], ["Cl", "8f", 0.1352, 0.1632, 0.8793], ["Cl", "8f", 0.1621, 0.0791, 0.5815]], "relaxed_in": "r²SCAN+U+rVV10 (U = 2.7 eV on Mo)", "starting_structure": "a calculated one from the Materials Project"}, "ground_state": {"method": "r²SCAN+U+rVV10", "program": "dft", "energy_above_hull_meV_per_atom": 7, "band_gap_eV": 2.55, "magnetic_order": "ferromagnetic", "kind_of_order_is_decided_in_this_method": false}, "notes_on_the_results": {"notes": ["With 2% less and more volume (steps of 0.02 in ln V), and the shape and atoms relaxed, in the same magnetic order, the pressure changes by +0.30 and −0.25 GPa, which is a bulk modulus of 13.8 GPa. Each 1% of volume changes a by 0.26%, b by 0.37% and c by 0.27%, and the angles too.", "The r²SCAN+U+rVV10 gap changes by −24 meV when squeezed and by +24 meV when stretched, so dE/d ln V is 1.22 eV and dE/dP is −87.9 meV per GPa.", "The least direct gap changes by −25 meV when squeezed and by +25 meV when stretched, so its dE/d ln V is 1.24 eV and its dE/dP is −89.5 meV per GPa.", "The integral of the spin density's size, which is 0.22 μB per atom, changes by −0.10% when squeezed and by +0.08% when stretched, so d ln m/d ln V is 0.04. The net moment doesn't change.", "The remaining notes are on the crystal's structure and ground state.", "The magnetic order is undecided, since the lowest states are too close to rank with confidence.", "The gap depends on the order: in r²SCAN+U+rVV10 and on the same k-points, another state, with opposed spins and no net moment, has a gap that is 0.10 eV wider.", "The gap in r²SCAN+U+rVV10 may be too narrow, but a U on Mo or W can also open a gap in a crystal that is really a metal."]}, "run_times": {"this_property": ["r²SCAN+U+rVV10 relaxation in a fixed cell, 9 runs (24 atoms, 75 k-points, spin-polarised): from 41 s (3 steps) to 92 s (6 steps) on 16 vCPUs (AMD EPYC), summing to 9.6 min.", "r²SCAN+U+rVV10 single point with band energies, 3 runs (24 atoms, 75 k-points, bands at 28 k-points, spin-polarised): 29 to 34 s each on 16 vCPUs (AMD EPYC), summing to 93 s.", "Together these used 3.0 vCPU-hours."]}}